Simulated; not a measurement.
{"material": "amorphous Ga₁₉S₈₁", "family": "infrared chalcogenide glasses", "design": {"base": "S", "second": "Ga", "second_percent": 19, "third": null, "third_percent": 0, "fourth": null, "fourth_percent": 0}, "nominal_atomic_percent": {"Ga": 19.0, "S": 81.0}, "method": "One cell of this glass. A learned potential (a NEP) made a melt of about 100 atoms at 1400 K. The DFT code then cooled it on r²SCAN+rVV10's own forces, from 1200 to 300 K at 14 K/ps under 0.3 GPa, at Γ, with large-core PAW datasets, a cutoff of 300 eV, a smearing of 0.15 eV, steps of 7 fs and a loose convergence of the electrons. It then relaxed the atoms and the volume at 0 K, with its usual datasets. One cell's values scatter about the glass's. The load was chosen to bring six trial glasses near their measured densities when a learned potential cooled them. So fast a quench leaves more disorder than a real glass has, and the composition may really crystallise or unmix. The DFT code calculated the cells in r²SCAN+rVV10 at Γ, without spin. A cell counts as relaxed if no force is over 0.15 eV/Å. A learned potential proposes how the ions follow a strain or a field, and directions in which it slides are pinned. That can leave one cell's modulus a fifth too high. The moduli are Voigt's averages, an upper bound. Neighbours are counted within 0.4 Å of the sum of their covalent radii but not across four-membered rings, and their means are over the atoms. The mean bond length averages each kind of bond's median. The formation energy is from the elements' crystals, in the same build and at the same cutoff but on their own k-meshes, with no correction. The electrons' responses are plain r²SCAN's. ε∞ and the Born charges are by perturbation theory, on a shifted 2×2×2 mesh. The spectrum is the DFT code's, of independent electrons on a 2×2×2 mesh, with the empty bands raised by HSE06's shift. Tauc's line is fitted where α is 100,000 to 400,000 per cm. The index is at 1550 nm, from that spectrum alone. The index leaves out the defects' absorption, below the Tauc gap or under 0.25 eV in r²SCAN. From that cut up to the foot of the range of Tauc's fit, or to 0.2 eV above the cut if that is higher, ε₂ is capped by a curve of Tauc's form, (1 − cut/E)², which is scaled to meet the spectrum there, so that ε₂ falls to zero with no step. That shape is a choice. The cut, and the share of ε₂ that the cap keeps, are the whole glass's. A nearly gapless cell's index can be a fifth from the others'.", "check_against_measurements": "None of these values has been checked against measurements.", "atoms_in_the_cell": {"Ga": 20, "S": 84}, "density_g_per_cm3": 2.481, "youngs_modulus_gpa": null, "mean_coordination": 2.577, "mean_bond_length_angstrom": 2.203, "formation_energy_ev_per_atom": -0.254, "static_dielectric_constant": 6.205, "refractive_index": 2.081, "tauc_gap_ev": null, "bulk_modulus_gpa": null, "shear_modulus_gpa": null, "electronic_dielectric_constant": 4.641, "hse06_gap_between_levels_at_gamma_ev": 2.096, "failures": [], "structure_relaxed_by_dft": {"cubic_cell_side_angstrom": 13.987, "positions_angstrom": {"Ga": [[12.71, 5.724, 3.078], [0.218, 13.521, 11.112], [10.918, 6.656, 8.471], [12.911, 12.665, 0.605], [13.023, 4.444, 6.6], [4.064, 4.36, 11.339], [7.633, 8.574, 1.73], [2.897, 1.724, 10.715], [0.613, 7.262, 0.765], [1.358, 13.9, 8.12], [13.058, 8.855, 12.348], [8.847, 10.247, 3.961], [3.639, 8.493, 13.612], [8.707, 9.507, 7.68], [11.579, 7.914, 5.465], [5.166, 6.655, 9.048], [3.48, 1.724, 0.094], [6.278, 1.844, 12.118], [7.396, 6.922, 6.749], [2.09, 4.294, 8.165]], "S": [[8.257, 3.078, 5.496], [2.271, 9.714, 7.585], [6.006, 5.387, 7.465], [2.642, 13.464, 11.086], [6.596, 6.464, 11.163], [6.069, 11.148, 2.791], [12.525, 11.596, 3.755], [8.937, 13.73, 6.432], [12.493, 2.263, 6.441], [2.584, 9.799, 2.451], [3.715, 2.883, 1.994], [4.834, 1.511, 3.067], [2.477, 3.18, 12.489], [10.627, 0.336, 3.8], [3.422, 3.978, 6.384], [3.187, 12.946, 9.128], [1.476, 2.185, 9.045], [9.169, 11.101, 9.168], [13.837, 11.772, 12.611], [7.761, 12.149, 3.462], [10.823, 6.077, 0.259], [12.451, 7.942, 3.489], [1.921, 7.059, 12.8], [8.758, 7.423, 8.603], [10.136, 9.782, 5.842], [5.542, 5.441, 12.627], [5.369, 8.898, 8.755], [9.107, 1.642, 13.367], [5.232, 0.466, 13.47], [12.078, 5.755, 11.261], [7.657, 6.415, 1.171], [2.948, 10.485, 5.717], [1.462, 13.473, 5.906], [6.436, 9.142, 6.973], [13.964, 0.896, 0.157], [6.63, 8.414, 11.897], [12.019, 13.29, 4.847], [7.156, 11.593, 9.528], [0.105, 5.307, 8.344], [4.739, 9.138, 11.716], [13.16, 8.907, 0.564], [10.698, 3.071, 2.022], [11.068, 5.858, 6.367], [0.267, 5.279, 4.82], [7.078, 2.402, 7.019], [1.862, 0.031, 0.133], [6.79, 1.984, 2.676], [9.871, 9.403, 1.993], [11.265, 4.538, 13.119], [5.043, 2.538, 10.255], [10.019, 10.729, 0.279], [1.08, 8.204, 7.079], [0.053, 12.206, 2.499], [2.068, 2.687, 5.472], [2.625, 10.352, 0.464], [10.621, 12.603, 0.723], [9.632, 0.938, 11.493], [12.304, 10.84, 11.563], [7.16, 3.647, 3.838], [4.127, 7.109, 1.39], [3.176, 5.757, 9.784], [10.285, 0.255, 7.961], [11.849, 1.47, 2.48], [13.065, 9.012, 7.051], [2.421, 7.757, 2.397], [7.033, 0.305, 6.894], [3.271, 12.468, 5.947], [7.787, 0.484, 10.705], [12.177, 8.538, 8.849], [7.163, 12.503, 11.288], [10.825, 4.511, 3.483], [10.845, 2.191, 7.778], [10.868, 4.858, 9.882], [11.219, 7.546, 11.604], [6.418, 10.291, 0.931], [13.973, 5.213, 1.305], [1.315, 3.703, 3.891], [7.117, 8.624, 4.038], [8.942, 6.764, 13.595], [13.457, 13.188, 9.088], [13.452, 1.397, 12.198], [0.958, 8.15, 11.31], [7.874, 3.231, 12.918], [8.234, 6.936, 4.657]]}}, "notes_on_the_results": {"why_null": "Values of tauc_gap_ev that aren't known to be sound are left out. Values of youngs_modulus_gpa, bulk_modulus_gpa and shear_modulus_gpa that aren't known to be sound are left out."}, "run_times": ["melt and quench on a learned NEP in LAMMPS, and an anneal on PET-MAD-S 1.6, of which only 4 hot melts are used here, 6 runs (97 to 104 atoms): 1,184 to 1,416 s each on 4 vCPUs (AMD EPYC).", "r²SCAN+rVV10 dynamics in the DFT code, for one of a quench's four stages, 16 runs (97 to 104 atoms): 266 to 400 s each on one H100.", "r²SCAN+rVV10 relaxation, 4 runs (97 to 104 atoms): 71 to 143 s each on 8 vCPUs (Intel Xeon).", "r²SCAN optical spectrum and HSE06 levels in the DFT code, 4 runs (97 to 104 atoms): 50 to 192 s each on 16 vCPUs (AMD EPYC, Intel Xeon).", "r²SCAN+rVV10 elastic constants in the DFT code, with the ions' moves proposed by the learned potential PET-MAD-S 1.6, 4 runs (97 to 104 atoms): 216 to 247 s each on 16 vCPUs (AMD EPYC, Intel Xeon).", "r²SCAN response to a field in the DFT code, 4 runs (97 to 104 atoms): 14 to 18 s each on one H100.", "r²SCAN+rVV10 force constants in the DFT code, along moves proposed by the learned potential PET-MAD-S 1.6, 4 runs (97 to 104 atoms): 141 to 255 s each on 16 vCPUs (AMD EPYC, Intel Xeon)."]}